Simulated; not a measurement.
{"material": "amorphous Al₆₂Y₂₅Sr₁₃ oxide", "nominal_atomic_percent": {"Al": 25.46, "O": 58.93, "Sr": 5.34, "Y": 10.27}, "how_its_cells_were_made": "The learned potential PET-MAD-S 1.6 cooled 6 melts of about 101 atoms (starting temperature 3500 to 4100 K) at 77 to 90 K/ps, with its pressure corrected to DFT's, to 45% of their starting temperature, and then to 300 K in a few ps. VASP, in r²SCAN+rVV10 without spin, then relaxed each glass's atoms and volume at 0 K. Springs kept the hot anions from pairing. So fast a quench leaves more disorder than a real glass has, and the composition may really crystallise or unmix.", "cell": "Number 5 of 6. One cell's values scatter about the glass's.", "atoms_in_the_cell": {"Al": 25, "O": 59, "Sr": 5, "Y": 11}, "structure": {"method": "A learned potential's quench, last relaxed in r²SCAN+rVV10 by our DFT code.", "cubic_cell_side_angstrom": 10.873, "positions_angstrom": {"Al": [[10.83, 0.13, 4.44], [7.28, 8.18, 10.73], [9.81, 3.87, 8.89], [1.64, 7.69, 8.81], [2.32, 2.05, 5.09], [0.96, 2.11, 8.63], [8.99, 4.7, 2.96], [1.6, 8.83, 3.13], [8.35, 10.3, 4.95], [5.78, 6.0, 2.35], [7.39, 3.68, 5.25], [4.91, 4.43, 5.37], [5.31, 10.72, 9.96], [10.1, 8.43, 10.45], [5.82, 1.4, 0.99], [5.45, 1.04, 5.23], [6.38, 9.79, 7.41], [8.08, 1.54, 3.31], [0.23, 3.2, 0.8], [8.71, 6.95, 8.35], [0.76, 4.78, 4.45], [2.37, 10.54, 9.57], [0.5, 0.13, 1.21], [10.03, 2.59, 6.01], [4.12, 1.77, 7.75]], "O": [[1.89, 8.31, 4.78], [9.64, 5.58, 8.94], [9.91, 4.35, 1.48], [2.88, 8.98, 8.94], [3.18, 3.66, 5.38], [8.77, 0.62, 8.71], [7.34, 1.67, 1.76], [4.96, 5.04, 1.07], [7.19, 6.95, 9.33], [10.5, 1.61, 1.14], [6.18, 7.46, 1.08], [2.02, 0.09, 0.36], [5.01, 10.63, 0.84], [4.78, 5.0, 3.68], [5.16, 3.11, 8.21], [7.57, 9.73, 0.79], [9.24, 8.57, 8.96], [4.18, 5.84, 6.33], [2.56, 2.68, 8.23], [10.06, 9.45, 5.02], [0.97, 10.52, 2.87], [1.84, 3.86, 0.95], [8.38, 3.21, 9.65], [10.77, 3.03, 7.55], [6.37, 1.26, 10.17], [0.51, 3.1, 4.95], [2.53, 2.01, 3.36], [5.82, 2.83, 5.24], [1.21, 5.74, 5.85], [1.36, 0.55, 5.4], [9.69, 0.9, 5.73], [4.82, 0.02, 3.87], [8.94, 7.5, 0.53], [4.37, 2.22, 1.3], [3.73, 1.26, 6.08], [10.06, 5.51, 4.08], [10.2, 9.95, 0.48], [1.01, 0.36, 8.63], [3.22, 8.87, 2.49], [6.63, 5.19, 5.57], [2.57, 6.17, 8.82], [6.13, 9.42, 9.17], [8.74, 7.04, 6.6], [5.83, 0.58, 7.09], [0.2, 7.94, 2.63], [0.7, 8.32, 7.42], [5.4, 7.33, 3.65], [1.96, 5.4, 3.3], [0.79, 7.77, 10.31], [7.51, 5.51, 2.57], [0.23, 3.12, 9.9], [8.45, 3.21, 3.86], [7.58, 8.96, 3.9], [5.38, 8.57, 6.62], [7.19, 0.78, 4.63], [8.45, 3.22, 6.55], [9.31, 0.25, 3.29], [7.9, 9.69, 6.57], [3.89, 0.52, 9.09]], "Sr": [[7.74, 5.16, 0.11], [0.85, 6.14, 1.19], [2.84, 9.79, 6.42], [3.83, 3.76, 10.27], [4.81, 7.21, 8.59]], "Y": [[8.62, 0.78, 10.83], [3.38, 6.71, 4.43], [6.86, 7.39, 5.42], [9.97, 10.15, 7.52], [7.2, 2.17, 8.14], [9.13, 8.89, 2.33], [3.4, 3.8, 2.55], [2.45, 4.73, 7.2], [10.7, 7.4, 5.56], [3.29, 0.35, 2.29], [5.66, 9.14, 2.51]]}}, "density": {"method": "The volume that VASP's r²SCAN+rVV10 gave after the learned potential's quench.", "known_error": "It was 4% from the measured density (root mean square) in 45 oxide glasses and dense films.", "g_per_cm3": 3.92}, "thermal_conductivity": {"method": "Calculated by the harmonic theory of Allen and Feldman, in r²SCAN+rVV10 without spin, by our plane-wave PAW DFT code. That relaxed the cell's atoms again at its volume, to 0.003 eV/Å, and found its force constants by perturbation theory, at 500 eV and Γ. They were interpolated to 4×4×4 wavevectors, with the long-ranged forces of the Born charges. A mode's diffusivity sums its couplings to the others by the heat flux, and we gave that sum's delta function a Gaussian's standard deviation of 1.3 meV, which is four spacings of the lower half of the modes. The modes have Bose–Einstein statistics, and the structure is frozen at every temperature. Anharmonicity, the long free paths of sound waves, any electrons' heat and a film's interfaces are left out.", "known_error": "It usually reads low, and it failed its check on films. For about 55 bulk oxide glasses at room temperature, it gave a median 0.8 of the measured value, and 0.65 to 1.1 for eight in ten. About a quarter of those were measured as diffusivities, which we multiplied by our own heat capacities. For 19 oxide and nitride films the median was 0.8 too, but that range was 0.5 to 1.6, and it predicted the changes between one laboratory's films no better than assuming none. In–Zn and In–Ga–Zn oxides read 0.45 to 0.75, and no oxide of Hf or Zr could be checked. Other temperatures are nearly unchecked, and the cold values can be much lower still, as Si₃N₄'s was at 100 K.", "cautions": ["Some of these results are doubtful; see the notes after them."], "at_300_k_w_per_m_k": 0.972, "along_x_y_and_z_at_300_k_w_per_m_k": [1.1, 0.923, 0.888], "by_temperature_w_per_m_k": {"100 K": 0.457, "150 K": 0.654, "200 K": 0.796, "250 K": 0.898, "300 K": 0.972, "400 K": 1.07, "500 K": 1.12, "600 K": 1.15}, "notes_on_the_results": {"cautions": ["In this cell, some interpolated modes away from Γ are imaginary, and are left out."]}}, "dielectric_response": {"method": "Perturbation theory in r²SCAN+rVV10 by our DFT code, on a shifted 2×2×2 mesh, with the ions' part from the harmonic modes at Γ. One soft mode can dominate that part in a cell.", "known_error": "These weren't themselves checked against measurements. In 356 oxide cells both constants were a median 2% above those of a method in VASP, whose static constant erred by about 25% against measured oxides. That one was 1.6 to 1.8 times too high for five of nine films with much La or Zr, and only 0.4 to 0.6 of the four highest measured constants, those of Nb₂O₅, SrTa₂O₆, LaLuO₃ and a bismuth borate.", "electronic_dielectric_constant": 3.13, "static_dielectric_constant": 13.2, "mean_born_charges_e": {"Al": 2.68, "O": -2.02, "Sr": 2.47, "Y": 3.6}}, "run_times": ["r²SCAN+rVV10 relaxation, perturbation theory with a field and Allen–Feldman sums in our DFT code (100 atoms): 497 s on 16 vCPUs (AMD EPYC)."]}